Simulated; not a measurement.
{"formula": "C30H24N4", "space_group": "P-1", "property": "effective masses", "method": {"name": "r²SCAN+rVV10 without spin–orbit coupling or phonons, as the bare bands' conductivity masses, averaged over each edge's carriers at 300 K", "program": "The DFT code and BoltzTraP2 26.3.1", "known_error": "We have no test on crystals of molecules or on bands as narrow as its electrons', whose masses depend strongly on the functional, and whose real carriers often hop as small polarons."}, "notes": ["A carrier's mass is the harmonic mean over directions.", "The distance to the next band is the least at one k-point, among the states within 0.1 eV of the edge.", "A density-of-states mass gives the effective density of states at 300 K, and can lie under the conductivity mass where a band isn't parabolic.", "Values are capped at 50 mₑ. A heavier mass is only rough, and the interpolation's noise can make it far too light.", "Coordinates of k are in the reciprocal axes of the conventional cell.", "The remaining notes are on the crystal's structure and ground state.", "In a crystal of molecules, the gap in r²SCAN+rVV10 was typically 35 to 45% narrower than by G₀W₀ in our tests."], "structure": {"cell": {"a": 5.852, "b": 7.015, "c": 13.708, "alpha": 88.73, "beta": 72.75, "gamma": 84.86}, "sites": [["C", "2i", 0.0048, 0.4626, 0.0469], ["C", "2i", 0.0275, 0.9764, 0.2285], ["C", "2i", 0.1048, 0.5135, 0.7199], ["C", "2i", 0.0583, 0.9215, 0.1282], ["C", "2i", 0.1513, 0.5903, 0.6227], ["C", "2i", 0.2187, 0.3442, 0.0322], ["C", "2i", 0.2609, 0.5371, 0.7774], ["C", "2i", 0.2676, 0.8148, 0.0759], ["C", "2i", 0.3524, 0.6917, 0.5805], ["C", "2i", 0.3379, 0.3495, 0.9279], ["C", "2i", 0.3924, 0.7784, 0.4767], ["C", "2i", 0.4636, 0.6356, 0.7366], ["C", "2i", 0.3967, 0.8341, 0.225], ["C", "2i", 0.5084, 0.7117, 0.6387], ["C", "2i", 0.4423, 0.7634, 0.1253], ["H", "2i", 0.0285, 0.5715, 0.5785], ["H", "2i", 0.0813, 0.0398, 0.9077], ["H", "2i", 0.0514, 0.5653, 0.2481], ["H", "2i", 0.1363, 0.9425, 0.7279], ["H", "2i", 0.2585, 0.8982, 0.4776], ["H", "2i", 0.2788, 0.2559, 0.0867], ["H", "2i", 0.3735, 0.6739, 0.4224], ["H", "2i", 0.2954, 0.7667, -0.0016], ["H", "2i", 0.3364, 0.207, 0.3906], ["H", "2i", 0.4682, 0.1924, 0.7353], ["H", "2i", 0.4165, 0.344, 0.2183], ["H", "2i", 0.5705, 0.8299, 0.4478], ["N", "2i", 0.2005, 0.469, 0.8795], ["N", "2i", 0.1954, 0.9367, 0.2759]], "relaxed_in": "r²SCAN+rVV10", "starting_structure": "a measured one from the Crystallography Open Database"}, "values": {"electron_mass_mₑ": 17, "electron_masses_by_direction_mₑ": {"at 18° from [10−1]": 13, "at 25° from [1−11]": 18, "at 7° from [110]": 24}, "electron_density_of_states_mass_mₑ": 12, "effective_density_of_conduction_states_at_300_K_per_cm3": 1.1e+21, "conduction_bottom_at": "zone-boundary point k = (0.5, 0.5, 0.5)", "distance_to_the_next_conduction_band_eV": 0.3, "hole_mass_mₑ": 2.4, "hole_masses_by_direction_mₑ": {"at 5° from a": 0.89, "along b": 9.6, "normal to the ab plane": "over 50"}, "hole_density_of_states_mass_mₑ": 3.7, "effective_density_of_valence_states_at_300_K_per_cm3": 1.8e+20, "valence_top_at": "zone-boundary point k = (0, 0.5, 0)", "distance_to_the_next_valence_band_eV": 0.73}, "ground_state": {"method": "r²SCAN+rVV10", "program": "dft", "energy_above_hull_meV_per_atom": 194, "magnetic_order": "none"}, "notes_on_the_results": {"notes": ["The conduction band comes within 0.02 eV of its bottom at the zone-boundary point k = (0, 0.5, 0) too.", "Holes, whose edge lies at the zone-boundary point k = (0, 0.5, 0): 0.89 mₑ at 5° from a, 9.60 along b and 440 normal to the ab plane, with a harmonic mean of 2.44. Their density-of-states mass, with all bands and valleys, is 3.69 mₑ. At the edge's own wavevector, the next band lies 0.83 eV lower. Among the states within 0.1 eV of the edge, that vertical distance falls to about 0.73 eV.", "The remaining notes are on the crystal's structure and ground state.", "Its volume ends 7% smaller than in the measured structure from which it began. The calculation leaves out thermal and zero-point expansion."]}, "run_times": {"this_property": ["r²SCAN+rVV10 single point with band energies, 6 runs (58 atoms, 24 k-points): from 4 s (bands at 1 k-point) to 90 s (bands at 320 k-points) on 16 vCPUs, summing to 4.6 min.", "BoltzTraP2, band interpolation and Boltzmann transport (58 atoms, 4 bands, 583 irreducible k-points): 7 s on 4 vCPUs (AMD EPYC).", "Together these used 74 vCPU-minutes."]}}